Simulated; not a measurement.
{"formula": "SnSiS3", "space_group": "P2_1/c", "property": "spin–orbit splittings at the band edges", "method": {"name": "r²SCAN with spin–orbit coupling", "program": "dft", "known_error": "In our tests on 11 semiconductors with no atom heavier than tellurium, r²SCAN's split-off energies were typically 5% under the measured ones (in Carrier and Wei, arXiv:cond-mat/0403409), while its gaps are usually too narrow, and its spin splittings have had only one test against measurement (Sakano et al., arXiv:1205.3005)."}, "notes": ["The bands, and so the gap, were made self-consistent with spin–orbit coupling, with no atom moved.", "The crystal has an inversion, which with time reversal keeps every level twofold, so no band's spins are split.", "Coordinates of k are in the reciprocal axes of the conventional cell.", "The remaining notes are on the crystal's structure and ground state.", "The gap in r²SCAN+rVV10 is typically 20 to 30% too narrow, by our tests."], "structure": {"cell": {"a": 7.249, "b": 10.421, "c": 6.641, "beta": 105.9}, "sites": [["Sn", "4e", 0.134, 0.0671, 0.2861], ["Si", "4e", 0.3073, 0.7156, 0.4839], ["S", "4e", 0.0551, 0.6739, 0.9043], ["S", "4e", 0.2233, 0.5215, 0.4229], ["S", "4e", 0.4967, 0.7295, 0.7979]], "relaxed_in": "r²SCAN+rVV10", "starting_structure": "a calculated one from the Alexandria database"}, "values": {"r²SCAN_gap_without_the_coupling_eV": 2.08, "r²SCAN_gap_with_the_coupling_eV": 2.05, "valence_top_at": "zone-boundary point k = (0.5, 0, 0)", "conduction_bottom_at": "zone-boundary point k = (0.5, 0, 0)", "valence_spin_splitting_meV": 0, "valence_spin_splitting_coefficient_α_eV_Å": 0, "conduction_spin_splitting_meV": 0, "conduction_spin_splitting_coefficient_α_eV_Å": 0}, "ground_state": {"method": "r²SCAN+rVV10", "program": "dft", "energy_above_hull_meV_per_atom": 0, "magnetic_order": "none"}, "notes_on_the_results": {"notes": ["Without the coupling, neither edge is a threefold level that lies clear of the other bands, so no split-off energy is given."]}, "run_times": {"this_property": ["r²SCAN single point (20 atoms, 20 k-points): 13 s on 4 vCPUs (AMD EPYC).", "r²SCAN single point (20 atoms, 90 k-points): 12 s on 16 vCPUs (AMD EPYC).", "r²SCAN single point with band energies, 2 runs (20 atoms, 20 k-points): 9 s (bands at 27 k-points) and 14 s (bands at 78 k-points) on 16 vCPUs (AMD EPYC).", "r²SCAN single point with band energies, 2 runs (20 atoms, 20 k-points, bands at 10 k-points): 14 to 17 s each on 4 vCPUs (AMD EPYC).", "r²SCAN+SOC single point with band energies (20 atoms, 20 k-points, with a search for the band edges over many further k-points): 21 s on 16 vCPUs (AMD EPYC).", "Together these used 18 vCPU-minutes."]}}